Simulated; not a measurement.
{"formula": "Y7SbAs5", "space_group": "Cmcm", "property": "relaxed structure and formation energy", "method": {"name": "r²SCAN+rVV10", "program": "dft", "known_error": "On compounds with a large volume per atom in our tests, it missed measured formation enthalpies by 0.06 eV per atom and volumes by 1.7% on average. Its competing phases and elements may have used any of our builds. Put on one zero, their energies agreed within 0.13 meV per atom in nine of ten, but about one magnetic run in fifty ended in another state."}, "notes": ["A learned potential took the relaxation's first steps, and DFT finished it. No distortion of lower symmetry was looked for, except any that an order of spins or orbitals brings, so the crystal may be unstable against one.", "The values with spin–orbit coupling rest on a further run, with no atom moved. All the others leave it out.", "The hull is built from a list of measured and predicted phases of these elements, in the same method. Most of those were relaxed by a learned potential and then loosely by DFT, which in a few left the potential's cell as it was.", "In our tests the cohesive energies of 22 transition metals missed by 0.4 eV per atom on average, and a compound carries its elements' errors in proportion.", "The states at the Fermi level are averaged over about 0.1 eV.", "A label such as Y1 counts that element's sites, in the structure's order.", "The formation energy is relative to hcp Y (ferromagnetic in r²SCAN+rVV10, unlike the real metal; the moments lower that metal by about 40 meV per Y atom), rhombohedral Sb and grey As.", "Our list of phases has no other structure of this formula, so none was compared."], "structure": {"cell": {"a": 4.127, "b": 13.472, "c": 24.233}, "sites": [["Y", "4c", 0, 0.4701, 0.25], ["Y", "8f", 0, 0.0902, 0.6054], ["Y", "8f", 0, 0.176, 0.1754], ["Y", "8f", 0, 0.3634, 0.5349], ["Sb", "4c", 0, 0.7998, 0.25], ["As", "4a", 0, 0, 0], ["As", "8f", 0, 0.2724, 0.0735], ["As", "8f", 0, 0.4563, 0.6424]], "relaxed_in": "r²SCAN+rVV10", "before_relaxation": {"source": "a calculated one from the Alexandria database", "space_group": "Cmcm", "cell": {"a": 4.146, "b": 13.558, "c": 24.31}, "sites": [["Y", "4c", 0, 0.4679, 0.25], ["Y", "8f", 0, 0.0911, 0.6053], ["Y", "8f", 0, 0.1758, 0.1749], ["Y", "8f", 0, 0.3637, 0.5348], ["Sb", "4c", 0, 0.7988, 0.25], ["As", "4a", 0, 0, 0], ["As", "8f", 0, 0.2721, 0.0733], ["As", "8f", 0, 0.4569, 0.6428]]}}, "values": {"formation_energy_eV_per_atom": -1.631, "energy_above_hull_meV_per_atom": 7, "cohesive_energy_eV_per_atom": 5.36, "band_gap_eV": 0.0, "states_at_fermi_level_per_eV_per_atom": 0.28, "unenhanced_sommerfeld_coefficient_mJ_per_K2_per_mol_of_atoms": 0.67, "density_g_per_cm3": 5.52, "volume_Å3_per_atom": 25.91, "magnetic_order": "none", "formation_energy_with_spin_orbit_eV_per_atom": -1.632, "band_gap_with_spin_orbit_eV": 0.0, "states_at_fermi_level_with_spin_orbit_per_eV_per_atom": 0.28, "dimensions_of_bonding": 3, "is_polar": false, "nearest_neighbours_Å": {"Y–As": 2.79, "Y–Sb": 3.09}, "neighbours": {"Y1": "2 As at 2.79 Å (138° apart) and 2 Sb at 3.09 Å [YAs₂Sb₂, with angles of 84, 105 and 138°]", "Y2": "5 As (1 at 2.83 and 4 at 2.88 Å) and 1 Sb at 3.81 Å [YAs₅ square pyramid]", "Y3": "3 As (1 at 2.79 and 2 at 2.84 Å), 2 Sb at 3.21 Å and 1 Y at 3.62 Å", "Y4": "6 As (3 at 2.89, 1 at 2.90 and 2 at 2.91 Å) [YAs₆ octahedron]", "Sb": "8 Y (2 at 3.09, 4 at 3.21 and 2 at 3.81 Å) [1 more Y at 4.44 Å]", "As1, As2 and As3": "6 Y at 2.79 to 2.91 Å"}, "lowest_mixture_of_other_formulas": [{"formula": "YAs", "space_group": "Fm-3m", "share_of_atoms": 0.769, "formation_energy_eV_per_atom": -1.831, "structure_is_from": "the Materials Project"}, {"formula": "Y5Sb3", "space_group": "P6_3/mcm", "share_of_atoms": 0.205, "formation_energy_eV_per_atom": -1.117, "structure_is_from": "the Materials Project"}, {"formula": "Y", "share_of_atoms": 0.026}], "energy_above_that_mixture_meV_per_atom": 7}, "notes_on_the_results": {"notes": ["Through its 2 to 6 As, each Y shares edges with 0 to 12 Y, and corners with 6 to 10 Y (Y–As–Y 88 to 180°). That count leaves out Sb.", "No lower state came from starting with parallel or opposed spins."]}, "run_times": {"relaxation_and_ground_state": ["The learned potential PET-MAD, first guess at the structure, which DFT may not use (26 atoms): 11 s on 4 vCPUs (AMD EPYC).", "r²SCAN+rVV10 single point, 12 runs: from 12 s (26 atoms, 48 k-points, light settings) to 5.8 min (52 atoms, 24 k-points, spin-polarised, light settings) on 16 vCPUs (Intel Xeon), summing to 15 min.", "r²SCAN+rVV10 relaxation (26 atoms, 54 k-points, 6 steps): 29 s on 16 vCPUs (Intel Xeon).", "r²SCAN+rVV10 single point with band energies (26 atoms, 80 k-points, bands at 122 k-points): 1.8 min on 16 vCPUs (Intel Xeon).", "r²SCAN+rVV10 single point with density of states (26 atoms, 54 k-points, 432-point k-mesh for the density of states): 79 s on 16 vCPUs (Intel Xeon).", "r²SCAN+rVV10+SOC single point with density of states (26 atoms, 54 k-points, 432-point k-mesh for the density of states): 2.8 min on 16 vCPUs (Intel Xeon).", "Together these used 5.8 vCPU-hours."]}}